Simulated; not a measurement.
{"formula": "CuCoMnSe3", "space_group": "P2_1/m", "property": "Bader charges", "method": {"name": "r²SCAN+rVV10, with Bader's analysis of the density", "program": "our DFT code", "known_error": "In our tests on over 100 crystals, our DFT code's and VASP's mean charges of an element differed by 0.01 e in the median, and by about 0.3 e at most, in perchlorates, where our DFT code's match a calculation with all the electrons."}, "notes": ["Sites are numbered by element in the order of the structure's list, and are given only where an element's atoms differ by 0.05 e or more.", "A Bader charge is not an oxidation state: in a salt it's usually smaller, and in an alloy it also counts how the atoms share the space.", "Our own script averages the atoms' charges, and gives any maximum of the density on a bond between two like atoms of a non-metal or metalloid to those atoms.", "Electrons between the atoms, as in an electride, count as an atom's unless the density has a maximum there.", "The remaining notes are on the crystal's structure and ground state.", "Without a U, r²SCAN+rVV10 can turn an insulating sulfide or selenide with moments into a metal, as r²SCAN did GaV₄S₈ in our tests, though most such metals had no gap in HSE06 either.", "r²SCAN+rVV10 can give a metal moments that are too large, or that the real one lacks, and can choose the wrong order."], "caution": "The crystal's structure or ground state is in some doubt; see the notes after the results.", "values": {"mean_charges_e": {"Cu": 0.37, "Co": 0.46, "Mn": 1.04, "Se": -0.63}, "charges_of_unlike_sites_e": {"Se1": -0.58, "Se2": -0.66, "Se3": -0.65}, "mean_basin_volumes_Å3": {"Cu": 12.7, "Co": 11.7, "Mn": 11.3, "Se": 27.9}}, "structure": {"cell": {"a": 6.942, "b": 3.623, "c": 9.7, "beta": 101.91}, "sites": [["Cu", "2e", 0.088, 0.25, 0.0831], ["Co", "2e", 0.5476, 0.25, 0.4233], ["Mn", "2e", 0.7351, 0.25, 0.705], ["Se", "2e", 0.0801, 0.25, 0.8298], ["Se", "2e", 0.2274, 0.25, 0.4942], ["Se", "2e", 0.4421, 0.25, 0.1809]], "relaxed_in": "r²SCAN+rVV10", "starting_structure": "a calculated one from the Open Quantum Materials Database"}, "ground_state": {"method": "r²SCAN+rVV10", "program": "our DFT code", "energy_above_hull_meV_per_atom": 133, "magnetic_order": "ferrimagnetic", "kind_of_order_is_decided_in_this_method": false}, "notes_on_the_results": {"notes": ["The remaining notes are on the crystal's structure and ground state.", "The magnetic order is undecided, since the lowest states are too close to rank with confidence."]}, "run_times": {"this_property": ["Our DFT code, r²SCAN+rVV10 single point with Bader charges (12 atoms, 400 k-points, spin-polarised): 1.8 min on 16 vCPUs (AMD EPYC)."]}}